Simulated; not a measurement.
{"formula": "TmBi2O4Cl", "space_group": "P4/mmm", "property": "Bader charges", "method": {"name": "r²SCAN, with Bader's analysis of the density", "program": "our DFT code", "known_error": "In our tests on ten compounds of lanthanides with 4f in the core, our DFT code's charge on the lanthanide was 0.03 to 0.08 e higher than VASP's, and no other element's differed by more."}, "notes": ["A Bader charge is not an oxidation state: in a salt it's usually smaller, and in an alloy it also counts how the atoms share the space.", "Our own script averages the atoms' charges, and gives any maximum of the density on a bond between two like atoms of a non-metal or metalloid to those atoms.", "The values leave out spin–orbit coupling.", "The remaining notes are on the crystal's structure and ground state.", "Tm is calculated as trivalent, with its 4f electrons held in the core, so their moment and levels are left out. Its PAW file is pslibrary's, regenerated with an added f projector that was set by agreement with VASP.", "Tm's empty 4f level may really lie below the conduction band, and narrow the gap.", "The gap in r²SCAN is typically 20 to 30% too narrow, by our tests.", "With spin–orbit coupling a gap in r²SCAN is usually too narrow, so it needn't be nearer the real one than the gap without.", "The ground state's values with spin–orbit coupling are our DFT code's without it, plus the changes that VASP finds in r²SCAN, since our DFT code can't add it with our PAW files that hold 4f electrons in the core."], "caution": "The crystal's structure or ground state is in some doubt; see the notes after the results.", "values": {"mean_charges_e": {"Tm": 2.26, "Bi": 1.89, "O": -1.32, "Cl": -0.78}, "mean_basin_volumes_Å3": {"Tm": 11.9, "Bi": 19.8, "O": 12.9, "Cl": 28.1}}, "structure": {"cell": {"a": 3.83, "c": 8.946}, "sites": [["Tm", "1a", 0, 0, 0], ["Bi", "2h", 0.5, 0.5, 0.2756], ["O", "4i", 0, 0.5, 0.1502], ["Cl", "1b", 0, 0, 0.5]], "relaxed_in": "r²SCAN", "starting_structure": "a measured one from the Crystallography Open Database"}, "ground_state": {"method": "r²SCAN", "program": "our DFT code", "energy_above_hull_meV_per_atom": 0, "magnetic_order_without_4f_moments": "none"}, "notes_on_the_results": {"notes": ["The remaining notes are on the crystal's structure and ground state.", "The ground state's band edges weren't searched for again with spin–orbit coupling, so its gap with that may be too wide."]}, "run_times": {"this_property": ["Our DFT code, r²SCAN single point with Bader charges (8 atoms, 294 k-points): 9 s on 4 vCPUs (AMD EPYC)."]}}